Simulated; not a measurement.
{"property": "capture of carriers at a defect's level", "host": "α-quartz SiO₂", "formula": "SiO2", "space_group": "P3_221", "defect": "S on a site of O next to an interstitial O", "symbol": "S_O–O_i", "level": "(+2/+1)", "method": "Every value is calculated by DFT, and not measured, in our plane-wave PAW DFT code. Each is under its method's name: the screened hybrid HSE06; DD-r²SCAN, which is r²SCAN with a share of 1/ε∞ = 0.417 of unscreened exact exchange; the middle-range hybrid HISS; or plain r²SCAN, whose gap is too narrow. The cell has 144 sites, on r²SCAN's lattice, with one mean-value k-point and smooth cutoffs centred on 510 eV (HSE06 and HISS) and 540 eV (DD-r²SCAN and r²SCAN). Each charge's start came from a search of many sites, shapes and spins in r²SCAN and HSE06, on an earlier build. HSE06 relaxed those starts. To find two states that a downhill path joins, one charge's structure is then given the other charge and relaxed. Each method relaxed both states at those spins, and followed each along the line through the minima, with closed shells kept unpolarised. Lower electronic states were searched for at both minima's structures, and not at the other points. The points take a looser SCF tolerance than the default, which moved a test's energy by under 0.2 meV. Where the carrier leaves its orbital on the defect, the difference of the two curves is extended as a straight line. Levels have Kumagai and Oba's correction (Phys. Rev. B 89, 195205), and count from that method's own band edges. The ions beyond the cell are added, as a second vibration that a point charge displaces, to the relaxation energies, Huang–Rhys factors, light, barriers and cross-sections. Cross-sections follow Alkauskas, Yan and Van de Walle (Phys. Rev. B 90, 075202), on each method's anharmonic curves. All take HSE06's electron–phonon coupling with the bands within 26 meV of the edge, uncorrected for the cell's charge, and a point charge's Sommerfeld factor at HSE06's harmonic mean mass. That analysis is by our own code. There is no spin–orbit coupling, dispersion term, vibrational entropy or narrowing of the gap by vibrations.", "lab_check": {"result": "This kind missed most of the marks that were set before it was compared with measurements. Only its levels passed. The figures are HSE06's, mostly for Si, Ge and GaN, and no gate oxide or silicon nitride was checked.", "levels": "Passed in HSE06 and DD-r²SCAN, and missed in the other two. 55 of 57 were found, and missed by 0.13 eV on average (10% of the gap), and by up to 0.67. DD-r²SCAN's missed by 0.13, HISS's by 0.18 and r²SCAN's by 0.28. Differences within a host missed by 0.14 eV, which is 90% of their mean size, though those over 0.2 eV had the right sign in 93% of pairs. The only three in oxides (Ga₂O₃ and ZnO) were all about 0.4 eV too shallow (34 to 71% of their depth). HSE06's gaps of GaN and AlN are 8% too narrow, and the other hybrids' 5 to 16% too wide. Oxides' gaps may be further off.", "relaxation_energies": "Missed. 20 were too large by 0.17 eV on average (53% of the measured mean), as an offset and not a factor, and the other hybrids' were larger still. In GaN about 0.07 eV of that comes from how the measured ones are defined. Changes within a host were good to 28%, and those over 0.1 eV had the right sign in 96% of pairs. Ten phonon energies were 37% too low, largely as they leave out the ions beyond the cell.", "light": "Missed. All 16 energies were too low, by 0.45 eV on average (17%; DD-r²SCAN's missed by 12% and HISS's by 11%) and by up to 1.3 in ZnO, though changes over 0.2 eV within a host all had the right sign. Ten widths in GaN were within 11% on average, but their order was unreliable.", "cross_sections": "Missed badly. 30 of 44 got a value. The 16 that release under three times their relaxation energy were off by a median factor of 10, and by up to 10⁵. The other 14 were off by a median factor of about 6,000, and by up to 10¹⁰ or more, nearly all too low, as were all 7 at attractive centres.", "barriers": "Missed. The cross-sections' own had a value for only 11, which missed by 0.02 eV on average, or as much as their size. Of the 16 classical barriers on the curves, 8 were under 0.1 eV, and the rest were 0.12 to 2.3 eV. So a high barrier or a small cross-section here doesn't show that the real capture is slow."}, "known_error": "A random sample, of 69 levels of 25 defects, was repeated in HSE06 in a cell about twice as large, at one k-point. In gaps over 2 eV the levels moved by 0.3% of the gap on average, the relaxation energies by 1.5% of their mean and the barriers by 5% of theirs. In narrower gaps those were 1.3%, 7% and 27%, the last mostly in a few cases. Cross-sections typically moved under twofold, but at worst by over 10⁵ (in Ge). By the later, fuller set of those repeats, about one in nine distances between the minima, and one in seven Huang–Rhys factors, moved by 10% or more. Searching 26 crossings in all coordinates changed their barriers by about 20% of their mean, and lowered 5 by over 0.1 eV. In a small cell, VASP's HSE06 repeated 172 sums of the two relaxation energies to 0.3% of their mean in the wider gaps, and to 0.5% in the narrower. In one more it ended in another electronic state, and was 55% higher. A barrier that rests on an extended curve is rough. Searching 61 defects again, with three times the random moves, found a lower state at 7 of their 183 stable charges (4%).", "definitions": "Q is the mass-weighted distance along the straight line from the higher charge's minimum (x = 0) to the lower's (x = 1). A charge's relaxation energy is its energy at the other's structure above its own minimum. Its phonon energy is from the cell's curvature along Q about that minimum, and its Huang–Rhys factor counts the phonons in its relaxation. A barrier on the curves is the least classical energy at which the two states meet, with the carrier at its band's edge. Tunnelling or a crossing off the line can make a real activation energy far lower, and a repulsive centre's field adds to it. Marcus's is (released − λ)²/4λ, for the mean relaxation energy λ, where the two are within twofold. A capture is inverted if it releases more than the final charge's relaxation energy. Light's energies are vertical ones, between the level and that band's edge. They're given where they lie in the gap and both charges keep the carrier on the defect, and don't show that it glows. A width is at half height, for a Gaussian. It takes one vibration along the line for all those in the cell, and so is narrower than they would give wherever soft and stiff ones both take part. A cross-section is for direct capture by many phonons alone, into one final structure, and is the coefficient over √(3kT/m), with the density-of-states mass. It leaves out capture through excited or hydrogen-like states, other vibrations, Auger capture and light, so a real one can be far larger. The carrier is taken to be in its band, though many oxides trap holes by themselves. A host's atom between the sites, with an empty site beside it, has sometimes just swung aside by about 1 Å, with its bonds whole. A small v is a vacancy.", "notes_with_values_in_HSE06_unless_they_name_another_method": ["Some of these results are doubtful; see the notes after them."], "band_gap_eV": {"HSE06": 7.82, "DD-r²SCAN": 10.58, "HISS": 8.97, "r²SCAN": 6.61}, "level_above_valence_band_eV": {"HSE06": 1.13, "DD-r²SCAN": 2.47, "HISS": 1.64, "r²SCAN": 0.19}, "distance_between_the_minima_u½Å": {"HSE06": 8.28, "DD-r²SCAN": 9.59, "HISS": 9.32, "r²SCAN": 7.79}, "longest_move_of_an_atom_Å": {"HSE06": 0.86, "DD-r²SCAN": 0.91, "HISS": 0.91, "r²SCAN": 0.82}, "part_of_each_relaxation_energy_from_ions_beyond_the_cell_eV": 0.33, "states": [{"charge": 2, "net_spin_μB": 0, "structure_in_HSE06": "One S lies between the sites, with 3 O at 1.71 to 2.23 Å.", "relaxation_energy_eV": {"HSE06": 1.73, "DD-r²SCAN": 2.07, "HISS": 2.0, "r²SCAN": 1.28}, "phonon_energy_meV": {"HSE06": 23, "DD-r²SCAN": 23, "HISS": 24, "r²SCAN": 20}, "Huang_Rhys_factor": {"HSE06": 63.0, "DD-r²SCAN": 77.0, "HISS": 73.0, "r²SCAN": 50.0}}, {"charge": 1, "net_spin_μB": 1, "structure_in_HSE06": "One S lies between the sites, with 1 O at 1.73 Å.", "relaxation_energy_eV": {"HSE06": 3.47, "DD-r²SCAN": 4.03, "HISS": 3.97, "r²SCAN": 3.1}, "phonon_energy_meV": {"HSE06": 19, "DD-r²SCAN": 19, "HISS": 19, "r²SCAN": 19}, "Huang_Rhys_factor": {"HSE06": 170.0, "DD-r²SCAN": 200.0, "HISS": 200.0, "r²SCAN": 150.0}}], "electron_capture": {"reaction": "S_O–O_i(+2) + e⁻ → S_O–O_i(+1)", "centre": "attractive", "energy_released_eV": {"HSE06": 6.7, "DD-r²SCAN": 8.11, "HISS": 7.34, "r²SCAN": 6.42}, "barrier_rests_on_an_extended_curve_in": "HSE06, DD-r²SCAN, HISS and r²SCAN", "Marcus's_barrier_eV": {"DD-r²SCAN": 2.09, "HISS": 1.59}, "emitted_light_eV": {"HSE06": 3.23, "DD-r²SCAN": 4.08, "HISS": 3.37, "r²SCAN": 3.33}, "its_width_at_0_K_eV": {"HSE06": 0.78, "DD-r²SCAN": 0.78, "HISS": 0.78, "r²SCAN": 0.77}, "absorbed_light_that_frees_the_carrier_eV": {"DD-r²SCAN": 10.18}, "doubts_on_the_cross_section": "An attractive centre often captures much faster through its hydrogen-like states.", "direct_multiphonon_cross_section_at_300_K_cm²": {"HSE06": 3.6e-22, "DD-r²SCAN": "under 1e-24", "HISS": 6.9e-23, "r²SCAN": 1.3e-22}, "in_HSE06": {"coupling_eV_per_u½Å": 0.046, "coupling_taken_at": "S_O–O_i(+1)", "Sommerfeld_factor_at_300_K": 51.0, "coefficient_at_300_K_cm³_per_s": 5.9e-15, "cross_section_cm²": {"150 K": 6.6e-24, "450 K": 1.1e-20}, "its_activation_energy_near_300_K_eV": 0.2}}, "hole_capture": {"reaction": "S_O–O_i(+1) + h⁺ → S_O–O_i(+2)", "centre": "repulsive", "energy_released_eV": {"HSE06": 1.13, "DD-r²SCAN": 2.47, "HISS": 1.64, "r²SCAN": 0.19}, "barrier_on_the_curves_eV": {"DD-r²SCAN": 0.06, "HISS": 0.05}, "Marcus's_barrier_eV": {"DD-r²SCAN": 0.03, "HISS": 0.15}, "emitted_light_eV": {"DD-r²SCAN": 0.4}, "absorbed_light_that_frees_the_carrier_eV": {"HSE06": 4.59, "DD-r²SCAN": 6.5, "HISS": 5.6, "r²SCAN": 3.28}, "doubts_on_the_cross_section": "The coupling along the line is very weak, as it is where symmetry forbids it, so other vibrations, or a band just past the edge, may carry the capture. In HSE06, DD-r²SCAN and HISS the curves cross close to the minimum at which the coupling was taken, where a coupling that is linear in the move vanishes, so the cross-section may be off tenfold or more, mostly by being too small. A point charge overstates the repulsion of so heavy or weakly screened a carrier.", "direct_multiphonon_cross_section_at_300_K_cm²": {"HSE06": "under 1e-24", "DD-r²SCAN": "under 1e-24", "HISS": "under 1e-24", "r²SCAN": "under 1e-24"}, "in_HSE06": {"coupling_eV_per_u½Å": 0.0031, "coupling_taken_at": "S_O–O_i(+1)", "Sommerfeld_factor_at_300_K": 4.2e-10}}, "agreement_between_methods": {"the_level_lies": {"in the gap's lower half": "HSE06, DD-r²SCAN, HISS and r²SCAN"}, "the_lower_barrier_on_the_curves_is": {"the hole's": "HSE06, DD-r²SCAN, HISS and r²SCAN"}, "the_electron's_capture_is": {"inverted": "HSE06, DD-r²SCAN, HISS and r²SCAN"}, "the_hole's_capture_is": {"not inverted": "HSE06, HISS and r²SCAN", "inverted": "DD-r²SCAN"}, "range_of_λ_among_the_hybrids_as_percent_of_its_mean": 16}, "atoms_in_HSE06": {"orbital_that_takes_the_carrier": "By Löwdin's projections at x = 0.5 and one k-point, which can make like atoms differ, it has 66% on S1 (mostly p), 16% on O2 (mostly p) and 8% on O1 (mostly p), and 0% on the half of the atoms that is furthest from the defect.", "bonds_and_near_distances_that_change_most_Å_from_+2_to_+1": ["O2–S1 1.800 → 2.552", "Si1–S1 2.686 → 2.954", "Si1–O2 1.795 → 1.627", "Si4–O2 1.775 → 1.630", "Si2–O1 1.834 → 1.761", "Si3–O1 1.808 → 1.750"], "columns": "atom | place at x = 0, in Å from the defect's middle | move to x = 1, in Å | moments at x = 0 and 1, in μB | Bader charges likewise", "nearest_atoms": ["S1 | 0.00 0.00 0.00 | -0.22 -0.06 0.26 | 0.00 0.72 | 1.06 0.54", "O1 | -1.44 -0.89 0.21 | -0.06 -0.31 -0.18 | 0.00 0.09 | -1.45 -1.49", "O2 | 0.25 1.08 1.42 | 0.30 0.62 0.52 | 0.00 0.05 | -1.41 -1.65", "O3 | 1.93 1.01 -0.47 | -0.15 -0.04 0.18 | 0.00 0.03 | -1.61 -1.62", "Si1 | 1.58 2.05 0.71 | 0.04 0.12 0.10 | 0.00 0.01 | 3.33 3.35", "Si2 | -2.63 -0.29 -1.04 | 0.03 -0.08 -0.03 | 0.00 0.01 | 3.33 3.34", "Si3 | -1.06 -2.52 0.90 | -0.02 -0.20 -0.11 | 0.00 0.01 | 3.33 3.34", "Si4 | -1.10 1.61 2.45 | 0.16 0.17 0.15 | 0.00 0.01 | 3.33 3.35", "O4 | 2.70 2.24 1.79 | 0.34 0.16 -0.28 | 0.00 0.00 | -1.66 -1.67", "O5 | -0.57 2.63 3.53 | -0.35 0.19 0.29 | 0.00 0.00 | -1.67 -1.67"]}, "curves_in_HSE06": {"columns": "x | Q in u½Å | the cell's energy in eV above its own minimum, of S_O–O_i(+2) | of S_O–O_i(+1). Brackets mark a point that the curve leaves out, as one charge's electrons are changing their state there or before it, and a dash one that wasn't obtained.", "points": ["-0.58 | -4.78 | 2.641 | –", "-0.45 | -3.75 | 1.440 | –", "-0.32 | -2.68 | 0.640 | (5.431)", "-0.21 | -1.70 | 0.226 | (4.728)", "0.00 | 0.00 | 0.000 | 3.137", "0.12 | 1.04 | 0.056 | 2.311", "0.25 | 2.07 | 0.192 | 1.637", "0.38 | 3.11 | 0.368 | 1.105", "0.50 | 4.14 | 0.561 | 0.696", "0.62 | 5.18 | 0.759 | 0.390", "0.75 | 6.21 | 0.959 | 0.174", "0.88 | 7.25 | 1.168 | 0.044", "1.00 | 8.28 | 1.396 | 0.000", "1.22 | 10.14 | 1.899 | 0.154", "1.44 | 11.90 | 2.587 | 0.627", "1.64 | 13.55 | 3.523 | 1.428", "1.83 | 15.19 | 4.811 | 2.626"]}, "host_crystal": {"primitive_cell_Å": ["4.9192 0.0000 0.0000", "-2.4596 4.2602 0.0000", "0.0000 0.0000 5.4160"], "supercell_matrix": [[-2, 1, 0], [-2, -3, 0], [2, 1, 2]], "nearest_image_Å": 13, "means_over_directions_in_r²SCAN": {"optical_permittivity": 2.4, "static_permittivity": 4.5, "mean_longitudinal_optical_phonon_meV": 124}, "masses_of_one_band_and_valley_in_HSE06": {"electron": {"density_of_states": 0.49, "harmonic_mean": 0.49}, "hole": {"density_of_states": 4.2, "harmonic_mean": 3.0}}}, "notes_on_the_results": {"notes_with_values_in_HSE06_unless_they_name_another_method": ["In S_O–O_i(+2), S has left its site.", "The search for starts, in HSE06 or r²SCAN, met a state well under its own lowest S_O–O_i(+2), at this charge or another, in which the host had rearranged further or another defect had formed. That state wasn't taken as a start.", "In r²SCAN the search's lowest S_O–O_i(+2) had a net spin of 2 μB, but that method's values here are at HSE06's spin.", "At the other charge's structure S_O–O_i(+2) has a lower electronic state than the one whose values are given: by 0.37 eV in HSE06 (net spin 2 μB), 0.69 eV in DD-r²SCAN (net spin 2 μB), 0.52 eV in HISS (net spin 2 μB) and 0.30 eV in r²SCAN (net spin 2 μB).", "This S_O–O_i(+1) lies 0.20 eV above the lowest that was found at that charge, and so is metastable. The level between the two charges' lowest states is at 0.92 eV from the valence band's edge.", "In S_O–O_i(+1), S has left its site.", "In HSE06, DD-r²SCAN, HISS and r²SCAN an atom moves by over 0.6 Å, so one straight vibration describes the change only roughly.", "A level that involves a strongly relaxed state can depend on the cell. "]}, "run_times": ["HSE06 relaxation and search for lower electronic states in our DFT code, 4 runs (145 atoms): 20 to 29 s each on one H100.", "HSE06 in our DFT code: both charges' relaxations, the points of both curves, and the searches for lower electronic states (145 atoms): 184 s on one H100.", "HSE06 relaxation of the perfect supercell, and band edges in the primitive cell, in our DFT code (144 atoms): 15 s on one H200.", "HSE06 electron–phonon couplings with the band edges in our DFT code (145 atoms): 128 s on one H100.", "DD-r²SCAN in our DFT code: both charges' relaxations, the points of both curves, and the searches for lower electronic states (145 atoms): 278 s on one H100.", "DD-r²SCAN relaxation of the perfect supercell, and band edges in the primitive cell, in our DFT code (144 atoms): 14 s on one H200.", "HISS in our DFT code: both charges' relaxations, the points of both curves, and the searches for lower electronic states (145 atoms): 276 s on one H100.", "HISS relaxation of the perfect supercell, and band edges in the primitive cell, in our DFT code (144 atoms): 24 s on one H200.", "r²SCAN in our DFT code: both charges' relaxations, the points of both curves, and the searches for lower electronic states (145 atoms): 745 s on 32 vCPUs (Intel Xeon 6975P-C).", "r²SCAN relaxation of the perfect supercell, and band edges in the primitive cell, in our DFT code (144 atoms): 10 s on 32 vCPUs (AMD EPYC)."]}